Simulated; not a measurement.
{"formula": "Y3Zn3Si", "space_group": "Imm2", "property": "orbital make-up of the electronic states", "method": {"name": "r²SCAN, with Löwdin's projections of the states", "program": "our DFT code", "known_error": "In our tests on 61 crystals, our DFT code and VASP agreed within 0.05 eV on a centre and 1 point on a share nine times in ten, but another choice of orbitals often changes a share by 10 to 60% of itself, and typically moves a centre by 0.1 eV, or by 0.3 for an early metal's d and 0.7 for a metal's p."}, "notes": ["Our DFT code projects the states on free atoms' orbitals, made orthogonal by Löwdin's method, and our own script averages over energy, so counts and shares are approximate.", "A shell's centre is the mean energy of the middle 80% of its filled states, over all its element's atoms, and its marks are the means around their 10% and 90% points. Its count includes its share of the bonds, so a formally empty shell has one too.", "In our tests against measurement (in arXiv:1505.05245 and arXiv:2007.11150), r²SCAN put the d states of Zn and Cd 1.6 to 3.2 eV too high.", "Energies are from the Fermi level, and states are counted down to −17 eV. A shell may have gaps between its marks, so its centre is a mean and needn't be a level. Weight in a distant band can pull a mark far out, and the centre too.", "Densities of states are of both spins, and are converged to about 5%, except beside narrow peaks and in dips. Those at the Fermi level are averaged over about 0.1 eV, so beside a steep edge they take in its tail.", "The rest of the states lies in shells that aren't named, such as most elements' outer s, or in no orbital, as between the atoms. Most metals' empty p shells aren't projected on, so their neighbours' counts and shares take in part of that weight.", "The d shell of Y is wide enough to take in part of the neighbours' states, so its weight in the filled states and at the Fermi level can be too high.", "The remaining notes are on the crystal's structure and ground state.", "r²SCAN can give a metal moments that are too large, or that the real one lacks, and can choose the wrong order."], "caution": "The crystal's structure or ground state is in some doubt; see the notes after the results.", "values": {"filled_shells": {"Y 4d": {"electrons_per_atom": 2.3, "centre_eV": -1.65, "lower_mark_eV": -5.5, "upper_mark_eV": -0.2}, "Zn 3d": {"electrons_per_atom": 9.9, "centre_eV": -7.32, "lower_mark_eV": -7.7, "upper_mark_eV": -7.0}, "Si 3p": {"electrons_per_atom": 3.6, "centre_eV": -2.61, "lower_mark_eV": -5.8, "upper_mark_eV": -0.8}}, "states_at_the_fermi_level_per_eV_per_atom": 0.7, "mean_states_per_eV_per_atom_in_ranges_from_the_fermi_level": {"−1.5 to 0 eV": 0.65, "−0.3 to 0 eV": 0.69, "0 to 0.3 eV": 0.7, "0 to 1.5 eV": 0.59}, "shares_at_the_fermi_level_percent": {"Y 4d": 72, "Si 3p": 4, "Zn 3d": 1, "the rest": 23}, "states_at_the_fermi_level_per_eV_per_atom_of_its_element": {"Y 4d": 1.17, "Zn 3d": 0.016, "Si 3p": 0.17}}, "structure": {"cell": {"a": 4.022, "b": 4.093, "c": 18.699}, "sites": [["Y", "2a", 0, 0, 0], ["Y", "2a", 0, 0, 0.3744], ["Y", "2b", 0, 0.5, 0.1789], ["Zn", "2a", 0, 0, 0.5463], ["Zn", "2a", 0, 0, 0.8248], ["Zn", "2b", 0, 0.5, 0.7486], ["Si", "2b", 0, 0.5, 0.6203]], "relaxed_in": "r²SCAN", "starting_structure": "a calculated one from the Alexandria database"}, "ground_state": {"method": "r²SCAN", "program": "our DFT code", "energy_above_hull_meV_per_atom": 64, "magnetic_order": "ferromagnetic", "kind_of_order_is_decided_in_this_method": false}, "notes_on_the_results": {"notes": ["Within 1.5 eV of the Fermi level the density of states, per eV and atom and averaged over about 0.1 eV, is highest (0.83) at −0.85 eV. It stays above half of that from −1.78 to +1.43 eV, which reaches beyond those 1.5 eV. Within 1.5 eV of the Fermi level it is lowest (0.39) at the upper end of that range.", "The remaining notes are on the crystal's structure and ground state.", "The magnetic order is undecided, since a rougher run with opposed spins, which are slight within the atomic spheres, ended near or below parallel spins and wasn't followed up."]}, "run_times": {"this_property": ["Our DFT code, r²SCAN single point with density of states, 2 runs (7 atoms, 17×17×17 k-mesh for the density of states, spin-polarised): 2.1 min (9×9×9 k-mesh) and 4.2 min (14×14×14 k-mesh) on 16 vCPUs (AMD EPYC)."]}}